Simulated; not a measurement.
{"formula": "MgPaF6", "space_group": "I4/m", "property": "refractive index and optical absorption", "method": {"name": "r²SCAN by independent particles, moved to HSE06's gap, without excitons, local fields, phonons or spin–orbit coupling", "program": "dft", "known_error": "We have no test on magnets, and in our tests on 54 other crystals with direct gaps over 1.2 eV, it missed the refractive index measured below the gap by 3% on average."}, "notes": ["Spin–orbit coupling, which is left out, splits a partly filled f shell, and may change the gap and this spectrum markedly.", "The onsets share the error of HSE06's gap. We have no test on such magnets, and in our tests on four magnetic dioxides of actinides HSE06 missed the measured gap by 0.3 eV on average.", "Coordinates of k are in the reciprocal axes of the conventional cell.", "The remaining notes are on the crystal's structure and ground state.", "Few compounds of Pa have been made, so a missing competing phase is likelier than usual.", "A partly filled 5f shell has several states in r²SCAN, and a calculation can end in one that is up to 0.1 eV per atom above the lowest, with another gap and another ranking of the magnetic orders.", "r²SCAN puts the filled 5f levels of protactinium too high and the empty ones too low, so the real gap may be much wider than r²SCAN's, as it was by 1.5 to 2 eV in our tests of three dioxides.", "With spin–orbit coupling a gap in r²SCAN is usually too narrow, so it needn't be nearer the real one than the gap without.", "r²SCAN can choose the wrong magnetic order, or give one to a crystal that really has none."], "caution": "Some of these results are doubtful; see the notes after them.", "values": {"refractive_index_at_long_wavelengths": 1.4, "electronic_permittivity": 1.96, "refractive_index_at_589_nm": 1.41, "birefringence_at_long_wavelengths": 0.0, "birefringence_at_589_nm": 0.0, "abbe_number": 78, "onset_of_direct_absorption_at_1_per_μm_eV": 5.95, "onset_above_band_gap_eV": 2.05, "onset_of_direct_absorption_at_10_per_μm_eV": 6.06, "direct_absorption_at_589_nm_per_μm": 0, "efficiency_of_an_ideal_solar_cell_0.5_μm_thick_by_direct_absorption_percent": 0.0}, "structure": {"cell": {"a": 5.844, "c": 8.366}, "sites": [["Mg", "2a", 0, 0, 0], ["Pa", "2b", 0, 0, 0.5], ["F", "4e", 0, 0, 0.2369], ["F", "8h", 0.1974, 0.2757, 0]], "relaxed_in": "r²SCAN", "starting_structure": "a calculated one, made by putting other elements into a structure from the Materials Project or the Crystallography Open Database and relaxing it with the learned potential PET-OMat"}, "ground_state": {"method": "r²SCAN", "program": "dft", "energy_above_hull_meV_per_atom": 32, "magnetic_order": "ferromagnetic", "kind_of_order_is_decided_in_this_method": false}, "notes_on_the_results": {"notes": ["Every transition is moved up by 2.08 eV, which makes the least direct gap 3.91 eV, as in HSE06. That is also its band gap, to within 0.02 eV.", "The transition across r²SCAN's least direct gap, at the zone-boundary point k = (0.5, 0, 0.5), is forbidden or nearly so: its Kane energy 2|p|²/m is under 0.01 eV. No transition at that point up to 3.0 eV higher has a mean Kane energy of 1 eV.", "Direct absorption that is under 1 per μm, but can still matter in a thick piece, begins at the least direct gap of 3.91 eV.", "The polarisations' onsets lie close together: their spread, from where one reaches 1 per μm to where all do, is 0.03 eV.", "Up to 11 eV, the mean ε₂, smoothed by 0.1 eV, has peaks of 0.74 at 6.3 eV, 1.0 at 9.7 eV and 1.0 at 10.4 eV.", "The shift exceeds the gap that it corrects, so the strength of the absorption near the edge is uncertain. Where that absorption is strong, the index is uncertain too, even at long wavelengths. In a magnet one shift for all transitions is crude, and those within an ion's own shell, which colour many such crystals, are missing. With Pa, spin–orbit coupling could lower the edge by anything from almost nothing to about 1.2 eV, and no value from this spectrum is corrected for that. If p, d or f levels of Pa form a band edge, spin–orbit coupling mixes them, which can brighten a weak or forbidden transition, though not one that parity forbids. r²SCAN misplaces the f levels of Pa, so the transitions from or to them are unreliable.", "The remaining notes are on the crystal's structure and ground state.", "The ground state's moments on protactinium are the spins alone, without the orbital moments that spin–orbit coupling brings. The real moments on protactinium, and their order, may be quite different, or they may vanish.", "The magnetic order is undecided, since the lowest states are too close to rank with confidence."]}, "run_times": {"this_property": ["HSE06 single point, 2 runs (8 atoms, 4×4×4 k-mesh, spin-polarised): 16 to 33 s each on 16 vCPUs (AMD EPYC).", "PBEsol+U single point, 2 runs (8 atoms, 16 k-points, spin-polarised): 4 to 6 s each on 4 vCPUs (Intel Xeon 6975P-C).", "PBEsol+U search for the lowest filling of the orbitals (8 atoms, 16 k-points, spin-polarised, light settings): 3 s on 4 vCPUs (AMD EPYC 9R45).", "r²SCAN single point with independent-particle optics, 2 runs (8 atoms, 432 k-points, spin-polarised): 63 s (1 k-point for the optics, 25 empty bands) and 6.9 min (41 empty bands, k·p interpolation between the k-points) on 4 vCPUs (Intel Xeon).", "Together these used 46 vCPU-minutes."]}}